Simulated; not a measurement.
{"material": "amorphous Ta₄₄Ge₄₀Hf₁₆ oxide", "family": "optical oxide films and glasses", "design": {"base": "Ta", "second": "Ge", "second_percent": 40, "third": "Hf", "third_percent": 16, "fourth": null, "fourth_percent": 0}, "nominal_atomic_percent": {"Ge": 12.42, "Hf": 4.97, "O": 68.94, "Ta": 13.66}, "method": "One cell of this glass, which learned potentials quenched from the melt and DFT then relaxed. One cell's values scatter about the glass's. Springs kept the hot anions from pairing. So fast a quench leaves more disorder than a real glass has, and the composition may really crystallise or unmix. VASP then calculated the cells in r²SCAN+rVV10 at one k-point, without spin. A cell counts as relaxed if no force is over 0.15 eV/Å. A learned potential proposes how the ions follow a strain or a field, and directions in which it slides are pinned. That can leave one cell's modulus a fifth too high. The moduli are Voigt's averages, an upper bound. Neighbours are counted within 1.32 times the cation's usual distance to its three nearest anions, and their means are over the cations. The mean bond length averages each kind of bond's median. The formation energy is from the elements' crystals and molecules, whose runs had their own cutoff and k-meshes, with no correction. The electrons' responses are plain r²SCAN's. The spectrum is of independent electrons on a finer mesh, with the empty bands raised by HSE06's shift. Tauc's line is fitted where α is 30,000 to 200,000 per cm, and no gap is given where it ends well below the cells' lowest transitions. The index is at 633 nm, from ε∞ in a finite field, with that spectrum's dispersion.", "check_against_measurements": {"summary": "Against measurements on dense films and bulk glasses of oxides and oxynitrides, this method's mean error, and its root-mean-square error in a change, were: density 1% low and 5% (45 cases); Young's modulus 18% low and 21% (29 cases); index 1% high and 3% (34 cases); dielectric constant κ 3% low and 37% (76 cases); Tauc gap 13% low and 23% (31 cases, and 1 with no value). Over amorphous materials of all sorts, they were 1% high and 2% for 50 bond lengths, and 1% high and 13% for 53 coordination numbers. No formation energy or thermal conductivity was compared.", "properties": {"density": {"bar": "met", "least_change_taken_as_resolved": "12%"}, "Young's modulus": {"bar": "missed, with an error in a change of 21% (23% among films), against a bar of 11% and 64% for predicting no change", "least_change_taken_as_resolved": "26%"}, "refractive index": {"bar": "missed, with an error in a change of 4.1% among films, against a bar of 3.5% and 19% for predicting no change", "least_change_taken_as_resolved": "7%"}, "dielectric constant κ": {"bar": "missed, with an error in a change of 37% (45% among films), against a bar of 15% and 90% for predicting no change", "least_change_taken_as_resolved": "57%"}, "Tauc gap": {"bar": "missed, with an error in a change of 23%, against a bar of 9% and 39% for predicting no change", "least_change_taken_as_resolved": "26%"}, "mean bond length": {"bar": "missed, with an error in a change of 2.7% among films, against a bar of 2% and 22% for predicting no change", "least_change_taken_as_resolved": "4%"}, "mean coordination number": {"bar": "missed, with an error in a change of 13% (15% among films), against a bar of 10% and 69% for predicting no change", "least_change_taken_as_resolved": "17%"}}}, "atoms_in_the_cell": {"Ge": 13, "Hf": 5, "O": 71, "Ta": 14}, "density_g_per_cm3": 6.997, "youngs_modulus_gpa": 105.594, "mean_coordination": 5.438, "mean_bond_length_angstrom": 1.927, "formation_energy_ev_per_atom": -2.644, "static_dielectric_constant": 14.732, "refractive_index": 2.025, "tauc_gap_ev": 4.828, "bulk_modulus_gpa": 73.315, "shear_modulus_gpa": 41.904, "electronic_dielectric_constant": 3.965, "hse06_gap_between_levels_at_gamma_ev": 4.7, "failures": [], "structure_from_the_learned_potential": {"cubic_cell_side_angstrom": 11.01, "positions_angstrom": {"Ge": [[6.362, 1.444, 0.523], [2.906, 5.155, 0.769], [3.546, 5.925, 3.905], [0.658, 6.756, 8.4], [3.95, 10.059, 5.746], [0.138, 4.381, 10.565], [8.067, 5.196, 10.013], [5.684, 4.407, 5.329], [7.232, 1.987, 6.459], [0.528, 1.619, 5.983], [8.769, 10.619, 10.806], [8.876, 9.112, 4.648], [2.018, 10.379, 3.285]], "Hf": [[6.456, 0.803, 3.747], [2.779, 2.202, 10.288], [9.797, 0.822, 2.877], [1.775, 4.325, 5.867], [7.328, 7.541, 0.849]], "O": [[9.945, 9.538, 5.908], [3.369, 4.721, 2.414], [2.292, 7.303, 8.382], [10.616, 1.283, 4.563], [6.421, 1.887, 7.984], [0.338, 6.0, 9.95], [7.414, 8.196, 5.068], [1.876, 6.002, 4.48], [9.419, 4.122, 10.889], [5.549, 7.804, 10.838], [5.74, 4.585, 7.047], [5.85, 8.704, 2.159], [6.374, 5.829, 4.579], [2.398, 10.295, 4.98], [6.785, 3.063, 1.081], [6.644, 4.214, 9.592], [5.207, 9.694, 4.516], [0.827, 7.038, 2.354], [4.308, 7.063, 5.227], [9.723, 5.348, 2.326], [1.402, 3.683, 3.695], [9.752, 10.489, 1.243], [0.308, 9.944, 3.069], [5.029, 1.498, 10.403], [9.651, 7.769, 3.739], [3.034, 6.859, 0.568], [0.092, 3.281, 6.551], [7.727, 6.946, 9.706], [4.541, 1.648, 3.636], [7.885, 1.101, 10.707], [3.92, 2.765, 8.502], [4.511, 0.463, 6.593], [7.32, 0.501, 5.619], [10.403, 5.156, 4.682], [3.525, 9.457, 10.697], [10.962, 0.568, 7.213], [2.169, 2.279, 5.725], [7.612, 5.478, 0.746], [3.198, 2.456, 1.264], [3.053, 0.493, 9.051], [7.345, 7.015, 2.829], [8.233, 9.313, 7.966], [5.704, 10.18, 8.873], [10.033, 2.591, 1.867], [4.526, 6.129, 8.957], [7.574, 9.34, 10.709], [5.786, 7.721, 7.584], [6.084, 0.341, 1.817], [3.142, 5.283, 6.917], [1.503, 0.717, 10.998], [8.01, 1.835, 2.987], [4.014, 4.296, 4.661], [3.044, 9.389, 2.313], [8.577, 3.071, 6.588], [1.107, 9.702, 8.481], [8.492, 5.898, 5.995], [0.854, 8.957, 0.271], [6.309, 2.787, 5.115], [4.399, 6.988, 2.798], [9.119, 4.952, 8.537], [9.335, 7.827, 0.97], [3.612, 4.242, 10.487], [1.854, 1.075, 2.973], [7.969, 4.293, 3.531], [1.077, 3.181, 9.785], [3.569, 8.912, 6.963], [1.132, 4.672, 1.074], [8.367, 10.384, 3.562], [0.426, 5.554, 7.109], [10.426, 7.904, 8.096], [9.886, 10.611, 9.501]], "Ta": [[8.453, 3.642, 1.82], [5.846, 7.866, 3.97], [9.624, 4.623, 6.801], [10.284, 9.823, 7.792], [3.896, 7.052, 7.346], [4.889, 0.773, 8.441], [1.865, 10.161, 10.108], [8.516, 6.043, 4.077], [4.171, 8.316, 1.055], [4.985, 4.353, 8.782], [0.459, 5.278, 3.059], [6.851, 8.568, 8.867], [3.028, 2.554, 3.077], [10.818, 8.53, 1.748]]}}, "structure_relaxed_by_dft": {"cubic_cell_side_angstrom": 10.932, "positions_angstrom": {"Ge": [[6.314, 1.449, 0.511], [2.839, 5.124, 0.738], [3.49, 5.895, 3.883], [0.653, 6.701, 8.373], [3.931, 10.043, 5.699], [0.085, 4.321, 10.487], [7.963, 5.133, 9.935], [5.669, 4.329, 5.264], [7.229, 1.923, 6.412], [0.551, 1.579, 5.96], [8.758, 10.568, 10.73], [8.813, 9.074, 4.596], [1.987, 10.335, 3.256]], "Hf": [[6.408, 0.776, 3.717], [2.721, 2.185, 10.186], [9.765, 0.836, 2.845], [1.86, 4.245, 5.9], [7.273, 7.503, 0.831]], "O": [[9.907, 9.474, 5.843], [3.304, 4.703, 2.398], [2.295, 7.233, 8.334], [10.518, 1.258, 4.569], [6.434, 1.831, 7.946], [0.351, 5.964, 9.937], [7.393, 8.088, 5.027], [1.845, 5.927, 4.532], [9.296, 4.056, 10.835], [5.515, 7.852, 10.696], [5.812, 4.501, 6.972], [5.797, 8.657, 2.123], [6.284, 5.799, 4.532], [2.366, 10.251, 4.952], [6.678, 3.066, 1.102], [6.525, 4.176, 9.504], [5.199, 9.65, 4.48], [0.866, 6.952, 2.368], [4.24, 7.029, 5.198], [9.63, 5.314, 2.316], [1.389, 3.634, 3.733], [9.716, 10.4, 1.257], [0.29, 9.855, 3.093], [4.978, 1.483, 10.313], [9.6, 7.722, 3.692], [3.004, 6.823, 0.508], [0.147, 3.245, 6.512], [7.664, 6.899, 9.618], [4.467, 1.587, 3.605], [7.879, 1.14, 10.655], [3.864, 2.722, 8.392], [4.518, 0.533, 6.496], [7.332, 0.434, 5.569], [10.276, 5.125, 4.683], [3.445, 9.433, 10.604], [10.88, 0.58, 7.222], [2.209, 2.208, 5.701], [7.509, 5.447, 0.744], [3.191, 2.462, 1.225], [2.981, 0.48, 8.955], [7.277, 6.981, 2.799], [8.194, 9.333, 7.942], [5.624, 10.097, 8.811], [10.013, 2.616, 1.892], [4.59, 6.174, 8.914], [7.55, 9.306, 10.633], [5.785, 7.712, 7.453], [6.031, 0.326, 1.792], [3.269, 5.157, 7.002], [1.448, 0.74, 10.93], [7.964, 1.831, 2.942], [3.972, 4.249, 4.637], [3.028, 9.353, 2.299], [8.562, 3.023, 6.49], [1.129, 9.556, 8.338], [8.396, 5.861, 6.013], [0.863, 8.854, 0.279], [6.269, 2.691, 5.054], [4.328, 6.966, 2.765], [9.077, 4.891, 8.503], [9.27, 7.747, 0.949], [3.522, 4.235, 10.343], [1.762, 1.098, 2.912], [7.881, 4.285, 3.551], [1.022, 3.156, 9.647], [3.566, 8.904, 6.933], [1.096, 4.583, 1.078], [8.278, 10.306, 3.482], [0.488, 5.484, 7.085], [10.305, 7.799, 8.035], [9.967, 10.514, 9.502]], "Ta": [[8.37, 3.614, 1.843], [5.791, 7.816, 3.922], [9.587, 4.583, 6.749], [10.213, 9.732, 7.729], [3.905, 7.046, 7.306], [4.841, 0.794, 8.371], [1.777, 10.105, 10.004], [8.432, 6.042, 4.099], [4.118, 8.29, 1.014], [4.88, 4.363, 8.648], [0.435, 5.209, 3.067], [6.795, 8.528, 8.81], [2.995, 2.548, 3.041], [10.743, 8.442, 1.757]]}}, "run_times": ["melt and quench on the learned potential PET-MAD-S 1.6 (with VASP's single points, to correct its pressure), 6 runs (100 to 103 atoms): 14,549 to 19,419 s each on 4 vCPUs (AMD EPYC).", "r²SCAN+rVV10 relaxation in VASP, 6 runs (100 to 103 atoms): 1,443 to 5,168 s each on 16 vCPUs (AMD EPYC, Intel Xeon).", "r²SCAN response to a field in VASP, 4 runs (100 to 103 atoms): 1,301 to 4,278 s each on 16 vCPUs (AMD EPYC, Intel Xeon).", "r²SCAN+rVV10 force constants in VASP, 4 runs (100 to 103 atoms): 1,048 to 1,950 s each on 16 vCPUs (AMD EPYC).", "r²SCAN+rVV10 elastic constants in VASP, 6 runs (100 to 103 atoms): 1,784 to 2,863 s each on 16 vCPUs (AMD EPYC, Intel Xeon).", "HSE06 levels in VASP, 4 runs (100 to 103 atoms): 342 to 561 s each on 16 vCPUs (AMD EPYC).", "r²SCAN optical spectrum in VASP, 4 runs (100 to 103 atoms): 677 to 1,023 s each on 16 vCPUs (AMD EPYC, Intel Xeon).", "r²SCAN response to a field in VASP (again, by damped steps, as the Born charges had missed their sum rule) (103 atoms): 5,026 s on 16 vCPUs (AMD EPYC)."]}